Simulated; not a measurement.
{"formula": "Sr2Bi2O5", "space_group": "Pnma", "property": "relaxed structure and ground state", "method": {"name": "r²SCAN0", "program": "dft", "in_general": "The crystal is relaxed with density functional theory in a plane-wave PAW code, using r²SCAN0, a hybrid of r²SCAN with a quarter of exact exchange, with spin. DFT starts from a learned potential's guess (PET-MAD or PET-OMat) where that lies near the starting structure, and from the starting structure too where the guess goes far. A few collinear magnetic orders are tried wherever a moment survives, and the relaxation keeps the starting symmetry unless such an order lowers it. All this is at 0 K, for perfectly ordered crystals, without zero-point energy, spin–orbit coupling, a Hubbard U or long-range dispersion forces. Here r²SCAN relaxes each crystal first and searches its magnetic orders. r²SCAN0 then relaxes it again on a coarser k-mesh, and its energy is corrected to the usual mesh by the change that r²SCAN shows between the two. In HSE06, where we tested it, that leaves an error of about 2 meV per atom in an insulator, and up to 20 in a metal. Where both functionals give a crystal no moments and a gap of over 0.15 eV, and r²SCAN shows that the coarser mesh displaces its structure, that is corrected in the same way.", "caveats": ["Here k is in the reciprocal axes of the conventional cell. r²SCAN0 is meant for wide gaps. In our tests, those that it put under 5 eV were 0.8 eV too wide on average.", "Spin–orbit coupling, which is left out, may narrow this gap. In our tests on 266 insulators with bismuth, pooled over methods from PBE and r²SCAN to hybrids and G₀W₀, it took 0.45 eV off the gap in the median, and up to 1.7.", "It has also been described in Cmcm. This is the ordered structure in its subgroup Pnma."]}, "values": {"volume_Å3_per_atom": 18.72, "density_g_per_cm3": 6.63, "formation_energy_eV_per_atom": -2.079, "band_gap_eV": 4.21, "least_direct_gap_eV": 4.29, "magnetic_order": "none"}, "structure": {"cell": {"a": 14.364, "b": 6.149, "c": 7.632}, "sites": [["Sr", "4c", 0.0535, 0.25, 0.1234], ["Sr", "4c", 0.0659, 0.25, 0.6268], ["Bi", "4c", 0.3098, 0.25, 0.3702], ["Bi", "4c", 0.317, 0.25, 0.8833], ["O", "4c", 0.2616, 0.25, 0.6287], ["O", "8d", 0.0864, 0.5117, 0.3675], ["O", "8d", 0.093, 0.5124, 0.8819]], "relaxed_in": "r²SCAN0", "starting_structure": "a calculated one from the Materials Project", "before_relaxation": {"space_group": "Pnma", "cell": {"a": 14.326, "b": 6.208, "c": 7.675}, "sites": [["Sr", "4c", 0.0527, 0.25, 0.123], ["Sr", "4c", 0.0654, 0.25, 0.6266], ["Bi", "4c", 0.3068, 0.25, 0.3675], ["Bi", "4c", 0.314, 0.25, 0.884], ["O", "4c", 0.2551, 0.25, 0.6278], ["O", "8d", 0.0874, 0.5091, 0.3671], ["O", "8d", 0.0938, 0.5101, 0.882]]}}, "notes_on_the_results": {"notes": ["Relaxed Sr₂Bi₂O₅: space group Pnma, 36 atoms in the primitive cell, 18.72 Å³ per atom, 6.63 g/cm³", "Neighbours: Sr1 has 6 O (4 at 2.51 and 2 at 2.56 Å) [distorted SrO₆ trigonal prism]. Sr2 has 7 O at 2.56 to 2.81 Å. Bi1 and Bi2 have 3 O at 2.02 to 2.10 Å [BiO₃ trigonal pyramid]. O1 has 2 Bi at 2.09 and 2.10 Å (138° apart) and 1 Sr at 2.81 Å. O2 and O3 have 1 Bi at 2.02 Å and 3 Sr at 2.51 to 2.63 Å. The shortest Sr–Bi distance is 3.50 Å, Bi–Bi 3.58 Å and Sr–Sr 3.79 Å.", "Formation energy: −2.079 eV per atom, from fcc Sr (space group Fm-3m, ferromagnetic in the lowest state that our search found in r²SCAN0, unlike the real metal), rhombohedral Bi (space group R-3m) and O₂ molecules.", "Magnetism: no moments.", "r²SCAN had relaxed the crystal to 18.96 Å³ per atom.", "Band gap (r²SCAN0): 4.21 eV, indirect, from Γ to a point near k = (0, 0.27, 0). At their nearest, the two edges' k-points lie 0.28 Å⁻¹ apart. The least direct gap is 4.29 eV, at a point near k = (0, 0.2, 0). Spin–orbit coupling, which is left out, may narrow this gap. In our tests on 266 insulators with bismuth, pooled over methods from PBE and r²SCAN to hybrids and G₀W₀, it took 0.45 eV off the gap in the median, and up to 1.7. On this structure r²SCAN's gap is 2.74 eV, and its least direct gap is 2.79 eV. Here k is in the reciprocal axes of the conventional cell. r²SCAN0 is meant for wide gaps. In our tests, those that it put under 5 eV were 0.8 eV too wide on average."]}, "run_times": {"this_calculation": ["The learned potential PET-MAD, first guess at the structure, which DFT may not use (36 atoms): 17 s on 4 vCPUs (Intel Xeon).", "r²SCAN single point, 3 runs (36 atoms): from 14 s (60 k-points) to 16 s (18 k-points, spin-polarised) on 16 vCPUs (AMD EPYC), summing to 44 s.", "r²SCAN single point (36 atoms, 8 k-points): 12 s on 4 vCPUs (AMD EPYC).", "r²SCAN relaxation (36 atoms, 18 k-points, 5 steps): 14 s on 16 vCPUs (AMD EPYC).", "r²SCAN0 relaxation (36 atoms, 8 k-points, 6 steps): 4.0 min on 16 vCPUs (AMD EPYC).", "r²SCAN single point with band energies, 3 runs (36 atoms, 18 k-points): from 10 s (bands at 7 k-points) to 16 s (bands at 36 k-points) on 16 vCPUs (AMD EPYC), summing to 38 s.", "r²SCAN0 single point with band energies (36 atoms, 18 k-points, bands at 2 k-points): 44 s on 32 vCPUs (AMD EPYC).", "Together these used 1.9 vCPU-hours."]}}